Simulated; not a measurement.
{"formula": "C11H16N4O2S", "space_group": "P-1", "property": "band gap", "method": {"name": "HSE06, without phonons or spin–orbit coupling, but for the values that name the coupling", "program": "dft", "known_error": "In our tests on crystals of molecules or rare-gas atoms, HSE06's gap was 2 to 4.6 eV narrower than our G₀W₀'s and 3.8 narrower than one measured band gap, though 0.3 above one edge of absorption."}, "notes": ["Coordinates of k are in the reciprocal axes of the conventional cell."], "values": {"band_gap_eV": 4.12, "gap_type": "direct", "valence_top_at": "zone-boundary point k = (0, 0.5, −0.5)", "conduction_bottom_at": "zone-boundary point k = (0, 0.5, −0.5)", "least_direct_gap_eV": 4.12, "band_gap_with_spin_orbit_eV": 4.12}, "structure": {"cell": {"a": 7.213, "b": 8.885, "c": 11.04, "alpha": 110.45, "beta": 95.23, "gamma": 107.71}, "sites": [["C", "2i", 0.0244, 0.1866, 0.236], ["C", "2i", 0.0423, 0.0875, 0.8743], ["C", "2i", 0.1053, 0.4971, 0.2931], ["C", "2i", 0.121, 0.3654, 0.3299], ["C", "2i", 0.1825, 0.6677, 0.3828], ["C", "2i", 0.2131, 0.4078, 0.4616], ["C", "2i", 0.2687, 0.4203, -0.0047], ["C", "2i", 0.2735, 0.707, 0.5121], ["C", "2i", 0.2895, 0.5788, 0.552], ["C", "2i", 0.3025, 0.1451, 0.6331], ["C", "2i", 0.3083, 0.314, 0.6289], ["H", "2i", 0.0291, 0.4622, 0.1925], ["H", "2i", 0.1702, 0.7679, 0.3516], ["H", "2i", 0.149, 0.0555, 0.61], ["H", "2i", 0.227, 0.3753, 0.6972], ["H", "2i", 0.2773, 0.551, 0.0127], ["H", "2i", 0.3275, 0.1353, 0.3606], ["H", "2i", 0.3174, 0.4107, 0.0877], ["H", "2i", 0.3293, 0.8387, 0.5848], ["H", "2i", 0.3615, 0.3839, 0.9265], ["H", "2i", 0.3896, 0.1306, 0.2177], ["H", "2i", 0.355, 0.6114, 0.6542], ["H", "2i", 0.3811, 0.0865, 0.5613], ["H", "2i", 0.3766, 0.1646, 0.731], ["H", "2i", 0.3539, 0.7991, 0.8754], ["H", "2i", 0.4618, 0.4041, 0.652], ["H", "2i", 0.4408, 0.178, 0.0403], ["O", "2i", 0.2141, 0.2751, 0.4951], ["O", "2i", 0.4605, 0.7518, 0.8758], ["N", "2i", 0.1026, 0.0589, 0.2147], ["N", "2i", 0.1575, 0.881, 0.8384], ["N", "2i", 0.1999, 0.054, 0.9093], ["N", "2i", 0.2925, 0.0653, 0.261], ["S", "2i", 0.012, 0.2842, 0.9187]], "relaxed_in": "r²SCAN+rVV10", "starting_structure": "a measured one from the Crystallography Open Database"}, "ground_state": {"method": "r²SCAN+rVV10", "program": "dft", "energy_above_hull_meV_per_atom": 229, "band_gap_eV": 3.3, "magnetic_order": "none"}, "notes_on_the_results": {"notes": ["Spin–orbit coupling doesn't change the gap in r²SCAN on this structure, and so is taken not to change HSE06's.", "The remaining notes are on the crystal's structure and ground state.", "Its volume ends 9% smaller than in the measured structure from which it began. The calculation leaves out thermal and zero-point expansion."]}, "run_times": {"this_property": ["HSE06 single point with band energies (68 atoms, 12 k-points, bands at 6 k-points): 23 s on 32 vCPUs (AMD EPYC).", "r²SCAN single point, 2 runs (68 atoms): 7 s (18 k-points) and 15 s (60 k-points) on 16 vCPUs (AMD EPYC).", "r²SCAN single point with band energies, 3 runs (68 atoms, 18 k-points): from 12 s (bands at 24 k-points) to 19 s (bands at 95 k-points) on 16 vCPUs (AMD EPYC), summing to 45 s.", "r²SCAN+SOC single point with band energies (68 atoms, 18 k-points, with a search for the band edges over many further k-points): 28 s on 16 vCPUs (Intel Xeon).", "Together these used 38 vCPU-minutes.", "Of these, the runs added for a study of the band edges with spin–orbit coupling (methods run: r²SCAN, r²SCAN+SOC) used 25 vCPU-minutes.", "A calculation may also rest on runs that weren't added for it."]}}